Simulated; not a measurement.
{"formula": "BaHgS2", "space_group": "Pmc2_1", "property": "relaxed structure and ground state", "method": {"name": "revPBE", "program": "dft", "in_general": "The crystal is relaxed with density functional theory in a plane-wave PAW code, using revPBE, a GGA functional, with spin. DFT starts from a learned potential's guess (PET-MAD or PET-OMat) where that lies near the starting structure, and from the starting structure too where the guess goes far. A few collinear magnetic orders are tried wherever a moment survives, and the relaxation keeps the starting symmetry unless such an order lowers it. All this is at 0 K, for perfectly ordered crystals, without zero-point energy, spin–orbit coupling, a Hubbard U or long-range dispersion forces."}, "values": {"volume_Å3_per_atom": 30.12, "density_g_per_cm3": 5.54, "formation_energy_eV_per_atom": -1.101, "band_gap_eV": 1.26, "least_direct_gap_eV": 1.3, "magnetic_order": "none"}, "structure": {"cell": {"a": 4.32, "b": 14.803, "c": 7.535}, "sites": [["Ba", "2a", 0, 0.1004, 0], ["Ba", "2a", 0, 0.3884, 0.3322], ["Hg", "2b", 0.5, 0.1413, 0.5027], ["Hg", "2b", 0.5, 0.3549, 0.847], ["S", "2a", 0, 0.2194, 0.6108], ["S", "2b", 0.5, 0.017, 0.2771], ["S", "2b", 0.5, 0.2641, 0.1063], ["S", "2b", 0.5, 0.4674, 0.6224]], "relaxed_in": "revPBE", "starting_structure": "a measured one from the Crystallography Open Database", "before_relaxation": {"space_group": "Pmc2_1", "cell": {"a": 4.217, "b": 14.409, "c": 7.335}, "sites": [["Ba", "2a", 0, 0.102, 0], ["Ba", "2a", 0, 0.391, 0.3233], ["Hg", "2b", 0.5, 0.1409, 0.5019], ["Hg", "2b", 0.5, 0.351, 0.8359], ["S", "2a", 0, 0.222, 0.6129], ["S", "2b", 0.5, 0.0164, 0.2757], ["S", "2b", 0.5, 0.2628, 0.1047], ["S", "2b", 0.5, 0.4682, 0.6138]]}}, "measured": ["Measured at an unlisted temperature: a = 4.217 Å, b = 14.409 Å and c = 7.335 Å (Wu et al., Inorganic Chemistry, 2015; COD 4342638). The relaxed volume is 8.1% larger. In the measured cell, the relaxed fractional coordinates put every atom within 0.08 Å of its measured place."], "notes_on_the_results": {"notes": ["Relaxed BaHgS₂: space group Pmc2_1, 16 atoms in the primitive cell, 30.12 Å³ per atom, 5.54 g/cm³", "Neighbours: Ba1 has 7 S at 3.24 to 3.42 Å. Ba2 has 7 S at 3.27 to 3.42 Å. Hg1 has 4 S (1 at 2.51, 2 at 2.58 and 1 at 3.13 Å) [HgS₃ trigonal plane; 1 more S at 3.50 Å]. Hg2 has 2 S at 2.37 Å (170° apart) [3 more S at 3.35 to 3.44 Å]. S1 has 2 Hg at 2.58 Å (114° apart) and 2 Ba at 3.27 and 3.42 Å. S2 has 2 Hg at 2.51 and 3.13 Å and 4 Ba (2 at 3.24 and 2 at 3.25 Å). S3 and S4 have 1 Hg at 2.37 Å and 4 Ba at 3.29 to 3.42 Å.", "Formation energy: −1.101 eV per atom, from bcc Ba (space group Im-3m), fcc Hg (space group Fm-3m; revPBE puts this form 1 meV per atom lower than α-Hg) and orthorhombic S₈ (space group Fddd).", "Magnetism: no moments survive from a start with parallel spins.", "Band gap (revPBE): 1.26 eV, indirect, from a point near k = (0.05, 0, 0) to the zone-boundary point k = (0, 0.5, 0). At their nearest, the two edges' k-points lie 0.22 Å⁻¹ apart. The least direct gap is 1.30 eV, at the zone-boundary point k = (0, 0.5, 0). Here k is in the reciprocal axes of the conventional cell."]}, "run_times": {"this_calculation": ["revPBE single point, 2 runs (16 atoms): 18 s (24 k-points, spin-polarised) and 20 s (80 k-points) on 4 vCPUs (AMD EPYC).", "revPBE relaxation (16 atoms, 24 k-points, 6 steps): 21 s on 4 vCPUs (AMD EPYC).", "revPBE single point with band energies, 3 runs (16 atoms, 24 k-points): from 12 s (bands at 8 k-points) to 26 s (bands at 44 k-points) on 4 vCPUs (AMD EPYC), summing to 50 s.", "Together these used 7.3 vCPU-minutes."]}}